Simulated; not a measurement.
{"formula": "Ba3SrTi4O12", "space_group": "I4mm", "property": "surface energy and band edges", "of": {"face": "(2 1 1)", "terminations": ["half a plane of O, with BaSrTi2O2 at 0.85 Å beneath it as cut", "half a plane of O, with Ba2Ti2O2 at 0.75 Å beneath it as cut"]}, "method": {"name": "r²SCAN on a slab", "program": "dft"}, "notes": ["The cut leaves half of one plane on each side, and a face that ends in a whole plane can have very different values.", "The slab's two sides differ, so its energy and stress are their means, and any pair of numbers is in the order of the terminations.", "The slab is bare and stoichiometric. A learned potential (PET-OMat) chose its cut.", "The remaining notes are on the crystal's structure and ground state.", "The gap in r²SCAN is typically 20 to 30% too narrow, by our tests."], "caution": "Some of these results are doubtful; see the notes after them.", "values": {"mean_surface_energy_J_per_m2": null, "ionisation_energy_eV": null, "electron_affinity_eV": null}, "structure": {"cell": {"a": 7.912, "c": 8.123}, "sites": [["Ba", "2a", 0, 0, 0], ["Ba", "4b", 0, 0.5, 0.0006], ["Sr", "2a", 0, 0, 0.5089], ["Ti", "8c", 0.2492, 0.2492, 0.2591], ["O", "8c", 0.2466, 0.2466, 0.4848], ["O", "8d", 0.2476, 0, 0.7399], ["O", "8d", 0.2492, 0, 0.2408]], "relaxed_in": "r²SCAN", "starting_structure": "an ordered model of a disordered alloy, made by putting other elements into a structure from the Materials Project or the Crystallography Open Database and relaxing it with the learned potential PET-OMat", "slab": {"atoms": 120, "thickness_A": 19.5, "surface_cell": {"a": 6.91, "b": 11.34, "gamma": 88.8}}}, "ground_state": {"method": "r²SCAN", "program": "dft", "energy_above_hull_meV_per_atom": 6, "magnetic_order": "none"}, "notes_on_the_results": {"notes": ["As cut, the slab has an electric field inside, from a polar cut or from charge that passes between its sides, and it wasn't relaxed. Another termination of this face needn't have one. Such a field tilts a slab's levels, and makes its energy depend on its thickness. So its figures are unreliable, and none is given as a value.", "The cut breaks 19.1 Ba–O (2.78 to 2.91 Å), 10.2 Ti–O (1.98 to 2.23 Å) and 6.4 Sr–O (2.71 to 2.94 Å) bonds per nm², for the two new faces together."], "on_the_method": {"known_error": "None applies, since it gives no value."}}, "run_times": {"this_property": ["The learned potential PET-OMat, first guess at the structure, which DFT may not use (20 atoms): 9 s on 4 vCPUs (Intel Xeon).", "The learned potential PET-OMat, screening and relaxations of candidate slabs, 6 runs (at most 128 atoms): from 74 s (1 face) to 5.7 min (13 faces) on 16 vCPUs (Intel Xeon), summing to 15 min.", "r²SCAN single point, 19 runs: from 21 s (40 atoms, 9 k-points, cell with vacuum) to 8.9 min (120 atoms, 40 k-points, cell with vacuum) on 16 vCPUs (AMD EPYC), summing to 42 min.", "r²SCAN single point, 8 runs: from 14 s (20 atoms, 45 k-points) to 47 s (60 atoms, 4 k-points, cell with vacuum) on 4 vCPUs (AMD EPYC), summing to 3.2 min.", "r²SCAN relaxation in a fixed cell, 4 runs (cell with vacuum): from 39 s (40 atoms, 9 k-points, 7 steps) to 1.7 min (100 atoms, 6 k-points, 10 steps) on 16 vCPUs (AMD EPYC), summing to 3.9 min.", "r²SCAN single point with band energies, 2 runs (9 k-points, cell with vacuum): 60 s (60 atoms, bands at 20 k-points) and 1.9 min (100 atoms, bands at 16 k-points) on 16 vCPUs (AMD EPYC).", "r²SCAN single point with band energies, 2 runs (20 atoms, bands at 1 k-point): 9 s (32 k-points) and 9 s (3×3×3 k-mesh) on 4 vCPUs (AMD EPYC).", "HSE06 single point (20 atoms, 32 k-points): 22 s on 16 vCPUs (AMD EPYC).", "HSE06 single point, 2 runs (4 k-points, cell with vacuum): 7.5 min (40 atoms) and 14 min (60 atoms) on 16 vCPUs (AMD EPYC).", "Together these used 23 vCPU-hours.", "These runs were for 8 cuts of its faces together."]}}